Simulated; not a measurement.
{"material": "amorphous Y₀.₉Nb₀.₁O₁.₆ on monolayer WSe₂", "family": "amorphous insulators on monolayer channels", "design": {"channel": "WSe2", "host": "Y", "guest": "Nb", "share": 0.1, "nitrogen": 0}, "what": "one periodic stack of amorphous Y₀.₉Nb₀.₁O₁.₆ and monolayer WSe₂, with two interfaces", "formula": "Nb4W12Y40H8O74Se24", "method": "A stack is periodic, with one perfect trigonal prismatic sheet of 12 formula units between the two faces of a film of the insulator. The film was melted and quenched alone by the learned potential PET-MAD, with every mass set to 25 u, and four hydrogens on each face, which extra anions balance (two H₂O in an oxide). Restraints kept it within 21 Å, the anions apart, and each hydrogen on an anion near its face. That potential, with D3's dispersion, laid the sheet on the film and set the stack's height. Then r²SCAN+rVV10 relaxed its atoms for up to about eight steps at Γ, and r²SCAN at one other k-point lined up the sheet and the film's middle by the potentials at their atoms. The insulator's edges are medians over 6 cells of the glass alone, which PET-MAD quenched and r²SCAN relaxed. They are from PBE0 with 1/ε∞ of exact exchange, in one snapshot of PET-MAD's zero-point and 300 K vibrations. The sheet is cut from the 2H crystal, as r²SCAN+rVV10 relaxes that. Its edges are the free sheet's in HSE06, each moved as spin–orbit coupling moves r²SCAN's. The code is our DFT code, but for the crystal, the spin–orbit shifts and the glass's ε∞, which are VASP's.", "check_against_measurements": {"summary": "This method failed its check, against 20 barriers for holes by photoemission on MoS₂ and WS₂ of one or more layers. A change of insulator was 1.31 eV off (root mean square), where 0.5 was allowed and predicting no change gives 1.28. The values were 1.0 eV off, and the worst, one each of TiO₂ and ZnO, 2.5 eV. Three changes of channel on silica were 0.95 eV off, against 0.57. Six conduction edges by internal photoemission were from 0.4 eV too low to 1.4 eV too high. These figures are from before hydrogen was tethered to the anions in the melt. The channel's gap, which the barrier for electrons subtracts, is unchecked, as are the density, the permittivity and the bonds.", "properties": {}}, "caveats": ["The barriers rest on the dipoles of the film's faces, which the potential and the assumed amount of hydrogen set, and the standard errors leave that out. The potential feels no long-range field, and nothing keeps a film unpolarised. So a stack's barriers are for the film's middle, between faces whose own can differ by 2 eV. An insulator that is grown on a sheet may meet it quite differently, and its screening of the sheet's gap isn't included.", "A stack has a gap if r²SCAN gives it over 0.3 eV at its one k-point. The others are averaged in, and the mean is unsound if they are the majority.", "By our own rule, a cell is partly crystallised if its cations' strongest Bragg peak is over half a perfect crystal's. Glassy ones have 0.15 to 0.4 of it, and some lie between.", "The hybrid's gaps of these glasses can miss those of real films by about 2 eV either way. Silica's is 9.9 eV against a measured 8.9 (Afanas'ev and Stesmans, 2000).", "The quick quench leaves defects in some films, such as molecules of water, or silicon with under four anions."], "this_stack": {"electron_barrier_ev": 2.144, "hole_barrier_ev": 1.785, "r2scan_gap_at_one_k_point_ev": 2.273}, "mean_of_all_stacks": {"electron_barrier_ev": 2.531, "hole_barrier_ev": 1.403, "percent_with_a_gap": 100.0}, "partly_crystallised": false, "strongest_bragg_peak_of_the_cations": 0.381, "closest_pair_across_without_hydrogen": {"atoms": "Se–O", "angstrom": 2.86}, "hydrogens_on_no_anion": 0, "oxygens_with_two_or_more_hydrogens": 0, "quench_ps": 14.4, "structure_from_learned_potential": {"lattice_angstrom": [[11.424, 0.0, 0.0], [-5.712, 9.894, 0.0], [0.0, 0.0, 26.259]], "sites_fractional": [["W", 0.1567, 0.6603, 0.0622], ["Se", 0.8202, 0.3236, 0.9994], ["Se", 0.8238, 0.3272, 0.1256], ["W", 0.3211, 0.9912, 0.0635], ["Se", 0.9901, 0.6593, 0.9982], ["Se", 0.9894, 0.6592, 0.1252], ["W", 0.1565, 0.1595, 0.0625], ["Se", 0.8232, 0.8266, 0.9988], ["Se", 0.8233, 0.8261, 0.1256], ["W", 0.3245, 0.4933, 0.0623], ["Se", 0.9898, 0.159, 0.9991], ["Se", 0.9898, 0.16, 0.1255], ["W", 0.4886, 0.8253, 0.063], ["Se", 0.1575, 0.4928, 0.9995], ["Se", 0.1562, 0.4923, 0.1251], ["W", 0.4903, 0.3282, 0.0629], ["Se", 0.1569, 0.993, 0.9993], ["Se", 0.1544, 0.9924, 0.1261], ["W", 0.6566, 0.6597, 0.0623], ["Se", 0.3233, 0.3262, 0.9991], ["Se", 0.3235, 0.3266, 0.1252], ["W", 0.8232, 0.9926, 0.0626], ["Se", 0.4901, 0.6601, 0.999], ["Se", 0.49, 0.659, 0.126], ["W", 0.6555, 0.1589, 0.0636], ["Se", 0.3236, 0.8271, 0.9993], ["Se", 0.3219, 0.8247, 0.1264], ["W", 0.8226, 0.4933, 0.0619], ["Se", 0.4878, 0.1593, 0.0018], ["Se", 0.4888, 0.16, 0.1266], ["W", 0.9895, 0.8258, 0.062], ["Se", 0.6557, 0.493, 0.9988], ["Se", 0.6575, 0.4941, 0.1258], ["W", 0.9893, 0.3254, 0.0621], ["Se", 0.6547, 0.9924, 0.0004], ["Se", 0.6565, 0.9921, 0.1263], ["Nb", 0.1583, 0.1163, 0.5817], ["Y", 0.3084, 0.982, 0.4254], ["Y", 0.2333, 0.2138, 0.2948], ["O", 0.1659, 0.7347, 0.5292], ["O", 0.8139, 0.4537, 0.8419], ["O", 0.7849, 0.9241, 0.3675], ["O", 0.8185, 0.2957, 0.7235], ["O", 0.2737, 0.119, 0.8314], ["O", 0.1548, 0.1097, 0.6542], ["Y", 0.4954, 0.3119, 0.376], ["O", 0.4822, 0.0233, 0.6449], ["O", 0.1702, 0.8009, 0.8094], ["O", 0.087, 0.4774, 0.6813], ["O", 0.621, 0.0804, 0.7997], ["O", 0.1607, 0.5099, 0.7899], ["Y", 0.1007, 0.5457, 0.4713], ["Y", 0.9723, 0.2833, 0.3871], ["O", 0.1082, 0.919, 0.5817], ["O", 0.749, 0.1748, 0.3773], ["O", 0.2081, 0.0298, 0.4842], ["O", 0.2751, 0.2661, 0.5313], ["O", 0.2757, 0.7502, 0.4323], ["O", 0.8581, 0.8529, 0.6563], ["O", 0.2797, 0.558, 0.5195], ["O", 0.4069, 0.8013, 0.852], ["Y", 0.9822, 0.7595, 0.6367], ["Y", 0.302, 0.9098, 0.5816], ["Y", 0.897, 0.6262, 0.3998], ["O", 0.9714, 0.0334, 0.5561], ["O", 0.0647, 0.194, 0.3402], ["O", 0.2059, 0.2885, 0.2269], ["O", 0.9897, 0.4187, 0.8956], ["O", 0.987, 0.105, 0.438], ["Y", 0.406, 0.4846, 0.5656], ["Y", 0.778, 0.0027, 0.8044], ["O", 0.6436, 0.7809, 0.7902], ["O", 0.5015, 0.1824, 0.4372], ["O", 0.6822, 0.4964, 0.3954], ["Y", 0.7671, 0.2535, 0.8697], ["Y", 0.6117, 0.0983, 0.7173], ["Y", 0.8882, 0.3856, 0.6472], ["Y", 0.0333, 0.5836, 0.8393], ["O", 0.6912, 0.5696, 0.7287], ["Y", 0.9482, 0.2317, 0.5417], ["Y", 0.1316, 0.9544, 0.7735], ["O", 0.3983, 0.939, 0.3447], ["Y", 0.6217, 0.0543, 0.5798], ["O", 0.7882, 0.0683, 0.8862], ["O", 0.8643, 0.708, 0.5579], ["Y", 0.6186, 0.4847, 0.6551], ["O", 0.0905, 0.8253, 0.3851], ["O", 0.034, 0.2387, 0.7184], ["Y", 0.2228, 0.35, 0.6716], ["Y", 0.2053, 0.7156, 0.3566], ["O", 0.3439, 0.1216, 0.5875], ["O", 0.8498, 0.7769, 0.4451], ["O", 0.6688, 0.2626, 0.5365], ["O", 0.8266, 0.1909, 0.6149], ["O", 0.3079, 0.6076, 0.3345], ["Y", 0.3833, 0.1582, 0.6729], ["Y", 0.8025, 0.7862, 0.7368], ["Y", 0.1883, 0.5959, 0.5913], ["O", 0.541, 0.1307, 0.8892], ["O", 0.3917, 0.4527, 0.8216], ["Nb", 0.0029, 0.3626, 0.7558], ["O", 0.4178, 0.3961, 0.4359], ["Y", 0.7385, 0.4269, 0.763], ["O", 0.6813, 0.9252, 0.6195], ["Y", 0.1691, 0.6928, 0.725], ["O", 0.5897, 0.9433, 0.4342], ["Y", 0.6258, 0.9683, 0.3568], ["O", 0.3596, 0.0264, 0.7429], ["O", 0.494, 0.6584, 0.4149], ["Y", 0.0273, 0.8168, 0.5043], ["O", 0.4355, 0.1964, 0.2995], ["Y", 0.411, 0.0012, 0.8242], ["O", 0.1886, 0.4152, 0.4195], ["O", 0.925, 0.3193, 0.4672], ["Y", 0.4345, 0.7835, 0.4925], ["O", 0.9412, 0.9521, 0.7845], ["O", 0.587, 0.6418, 0.6168], ["O", 0.5417, 0.3009, 0.8013], ["Y", 0.89, 0.0635, 0.6611], ["O", 0.1741, 0.7466, 0.6423], ["Y", 0.2072, 0.2189, 0.4492], ["O", 0.9105, 0.2492, 0.8097], ["Y", 0.4606, 0.2257, 0.5188], ["O", 0.8213, 0.5273, 0.6286], ["O", 0.4555, 0.9996, 0.5152], ["O", 0.4065, 0.3576, 0.634], ["O", 0.3164, 0.2685, 0.7337], ["Nb", 0.3786, 0.2914, 0.8007], ["Y", 0.6155, 0.5852, 0.4575], ["Y", 0.6831, 0.1642, 0.4604], ["O", 0.3839, 0.7295, 0.727], ["O", 0.3247, 0.5468, 0.6308], ["Y", 0.0039, 0.9839, 0.3665], ["O", 0.1109, 0.2678, 0.6], ["O", 0.5848, 0.4591, 0.5287], ["O", 0.7547, 0.0603, 0.5147], ["O", 0.7415, 0.0016, 0.7199], ["Y", 0.4281, 0.6592, 0.798], ["O", 0.416, 0.7946, 0.58], ["O", 0.6182, 0.7523, 0.5067], ["O", 0.981, 0.4465, 0.5652], ["Y", 0.7789, 0.9282, 0.4542], ["Y", 0.8032, 0.489, 0.5426], ["Nb", 0.3522, 0.5137, 0.3811], ["O", 0.9297, 0.5911, 0.4762], ["O", 0.024, 0.5308, 0.3827], ["O", 0.3873, 0.4089, 0.3353], ["Y", 0.7502, 0.8113, 0.5759], ["O", 0.0186, 0.7897, 0.7194], ["O", 0.6001, 0.2935, 0.69], ["O", 0.0848, 0.9838, 0.2881], ["Y", 0.4895, 0.7576, 0.6516], ["O", 0.9678, 0.5323, 0.7588], ["O", 0.2569, 0.1281, 0.3835], ["H", 0.0339, 0.9599, 0.257], ["H", 0.3968, 0.0081, 0.3231], ["H", 0.4915, 0.2229, 0.2695], ["H", 0.1881, 0.3556, 0.2132], ["H", 0.7474, 0.0123, 0.9156], ["H", 0.0494, 0.3833, 0.9007], ["H", 0.4514, 0.8169, 0.8845], ["H", 0.5011, 0.1552, 0.9165]]}, "structure_after_r2scan": {"lattice_angstrom": [[11.424, 0.0, 0.0], [-5.712, 9.894, 0.0], [0.0, 0.0, 26.259]], "sites_fractional": [["W", 0.1492, 0.6429, 0.0675], ["Se", 0.8139, 0.3078, 0.0038], ["Se", 0.8163, 0.3101, 0.131], ["W", 0.3147, 0.9756, 0.0684], ["Se", 0.983, 0.6432, 0.0036], ["Se", 0.9822, 0.6427, 0.1308], ["W", 0.1498, 0.144, 0.0676], ["Se", 0.8163, 0.8103, 0.0037], ["Se", 0.8162, 0.8102, 0.131], ["W", 0.3166, 0.4758, 0.0676], ["Se", 0.9833, 0.1432, 0.0035], ["Se", 0.983, 0.1433, 0.1313], ["W", 0.4817, 0.809, 0.068], ["Se", 0.1501, 0.4762, 0.0042], ["Se", 0.149, 0.4755, 0.1309], ["W", 0.483, 0.3108, 0.0675], ["Se", 0.1497, 0.9768, 0.0041], ["Se", 0.1482, 0.9769, 0.1316], ["W", 0.6497, 0.6435, 0.0673], ["Se", 0.3163, 0.3099, 0.0035], ["Se", 0.3174, 0.3099, 0.131], ["W", 0.8166, 0.977, 0.0674], ["Se", 0.4824, 0.6432, 0.004], ["Se", 0.4829, 0.6425, 0.1313], ["W", 0.6488, 0.1429, 0.0681], ["Se", 0.3158, 0.8102, 0.0042], ["Se", 0.3151, 0.8087, 0.1316], ["W", 0.8158, 0.4762, 0.0671], ["Se", 0.481, 0.1422, 0.0055], ["Se", 0.4823, 0.1438, 0.1317], ["W", 0.9826, 0.8099, 0.0674], ["Se", 0.6493, 0.4767, 0.0035], ["Se", 0.6501, 0.4771, 0.131], ["W", 0.982, 0.3088, 0.0672], ["Se", 0.6479, 0.9758, 0.0046], ["Se", 0.6496, 0.9761, 0.1313], ["Nb", 0.1596, 0.1194, 0.5801], ["Y", 0.313, 0.9851, 0.4256], ["Y", 0.232, 0.2094, 0.296], ["O", 0.1664, 0.7382, 0.5276], ["O", 0.8154, 0.4589, 0.8385], ["O", 0.7892, 0.9337, 0.3671], ["O", 0.8221, 0.2995, 0.7207], ["O", 0.2773, 0.1263, 0.8295], ["O", 0.1572, 0.1131, 0.6525], ["Y", 0.4973, 0.315, 0.3746], ["O", 0.4842, 0.0275, 0.6438], ["O", 0.1693, 0.8015, 0.8076], ["O", 0.0907, 0.4807, 0.6794], ["O", 0.6302, 0.0973, 0.7973], ["O", 0.1644, 0.5177, 0.7879], ["Y", 0.1029, 0.55, 0.4699], ["Y", 0.9744, 0.2866, 0.3868], ["O", 0.1093, 0.9224, 0.5803], ["O", 0.7514, 0.1797, 0.3762], ["O", 0.2103, 0.0347, 0.4835], ["O", 0.2738, 0.2705, 0.53], ["O", 0.2792, 0.7531, 0.4311], ["O", 0.8607, 0.8576, 0.6543], ["O", 0.2832, 0.564, 0.5179], ["O", 0.4203, 0.8202, 0.8484], ["Y", 0.983, 0.7628, 0.6352], ["Y", 0.3025, 0.9133, 0.5795], ["Y", 0.8994, 0.6288, 0.3977], ["O", 0.9709, 0.0348, 0.5549], ["O", 0.0726, 0.1967, 0.3437], ["O", 0.1888, 0.2775, 0.2277], ["O", 0.9853, 0.4256, 0.8971], ["O", 0.9874, 0.1108, 0.4398], ["Y", 0.4097, 0.4904, 0.5632], ["Y", 0.7849, 0.011, 0.8029], ["O", 0.6462, 0.7893, 0.7885], ["O", 0.5045, 0.1887, 0.4364], ["O", 0.6843, 0.5002, 0.3941], ["Y", 0.7679, 0.26, 0.8661], ["Y", 0.6197, 0.1034, 0.714], ["Y", 0.8922, 0.3895, 0.6444], ["Y", 0.0342, 0.5859, 0.8365], ["O", 0.6957, 0.5758, 0.7255], ["Y", 0.9498, 0.2332, 0.5391], ["Y", 0.1322, 0.9554, 0.773], ["O", 0.401, 0.9423, 0.3446], ["Y", 0.6223, 0.0574, 0.5779], ["O", 0.7838, 0.0723, 0.8852], ["O", 0.8651, 0.7121, 0.5559], ["Y", 0.6209, 0.4887, 0.6524], ["O", 0.0945, 0.8284, 0.3862], ["O", 0.0382, 0.2438, 0.7166], ["Y", 0.2264, 0.3555, 0.6695], ["Y", 0.209, 0.7204, 0.3555], ["O", 0.3448, 0.1252, 0.586], ["O", 0.8564, 0.7863, 0.4415], ["O", 0.6689, 0.2658, 0.5356], ["O", 0.8271, 0.1938, 0.6129], ["O", 0.3059, 0.6072, 0.3333], ["Y", 0.3856, 0.1617, 0.6713], ["Y", 0.8028, 0.7928, 0.7348], ["Y", 0.1904, 0.6004, 0.5893], ["O", 0.5453, 0.1433, 0.8895], ["O", 0.3956, 0.4597, 0.8197], ["Nb", 0.0075, 0.3691, 0.7532], ["O", 0.4199, 0.4007, 0.4343], ["Y", 0.7399, 0.43, 0.7596], ["O", 0.6836, 0.9303, 0.6186], ["Y", 0.1718, 0.6982, 0.7234], ["O", 0.591, 0.9481, 0.4325], ["Y", 0.6284, 0.9745, 0.3551], ["O", 0.3593, 0.0309, 0.7417], ["O", 0.4981, 0.6617, 0.4112], ["Y", 0.029, 0.8211, 0.5023], ["O", 0.4357, 0.1957, 0.2987], ["Y", 0.4199, 0.0173, 0.8218], ["O", 0.1907, 0.4201, 0.4195], ["O", 0.9243, 0.3234, 0.4657], ["Y", 0.4369, 0.788, 0.4907], ["O", 0.9423, 0.9543, 0.7841], ["O", 0.5891, 0.6465, 0.6154], ["O", 0.5431, 0.3046, 0.7992], ["Y", 0.8962, 0.0696, 0.6582], ["O", 0.176, 0.75, 0.6406], ["Y", 0.2091, 0.224, 0.4474], ["O", 0.9169, 0.2577, 0.8081], ["Y", 0.4613, 0.2298, 0.5174], ["O", 0.8242, 0.5306, 0.6264], ["O", 0.4548, 0.0032, 0.5126], ["O", 0.4085, 0.3617, 0.6309], ["O", 0.3236, 0.2794, 0.7309], ["Nb", 0.3811, 0.2984, 0.7984], ["Y", 0.6176, 0.5894, 0.4552], ["Y", 0.6848, 0.1694, 0.4588], ["O", 0.3865, 0.7328, 0.725], ["O", 0.3274, 0.5516, 0.6285], ["Y", 0.0045, 0.982, 0.3692], ["O", 0.1078, 0.2672, 0.5996], ["O", 0.5865, 0.4632, 0.5269], ["O", 0.7546, 0.0636, 0.5132], ["O", 0.7498, 0.0081, 0.7188], ["Y", 0.4313, 0.6676, 0.7964], ["O", 0.4194, 0.8009, 0.5779], ["O", 0.62, 0.7554, 0.5047], ["O", 0.9839, 0.4498, 0.5627], ["Y", 0.7793, 0.933, 0.4531], ["Y", 0.8054, 0.4927, 0.5404], ["Nb", 0.3528, 0.5153, 0.3796], ["O", 0.9308, 0.5959, 0.4742], ["O", 0.0276, 0.5354, 0.3819], ["O", 0.387, 0.4093, 0.3336], ["Y", 0.7519, 0.8158, 0.5746], ["O", 0.0217, 0.7955, 0.7176], ["O", 0.6027, 0.2984, 0.6881], ["O", 0.0783, 0.9803, 0.2899], ["Y", 0.4908, 0.7623, 0.6495], ["O", 0.9697, 0.5353, 0.7559], ["O", 0.2605, 0.1302, 0.3831], ["H", 0.0253, 0.961, 0.2593], ["H", 0.4002, 0.0114, 0.3227], ["H", 0.4899, 0.2203, 0.2683], ["H", 0.1717, 0.3502, 0.221], ["H", 0.7421, 0.0167, 0.9145], ["H", 0.0454, 0.3916, 0.9045], ["H", 0.4784, 0.845, 0.8778], ["H", 0.5055, 0.1817, 0.9113]]}, "definitions": "The barrier for holes is the channel's valence edge less the insulator's, and that for electrons is the insulator's conduction edge less the channel's. By our own rule, the glass's valence edge passes over one filled level for every 20 anions, which in oxides usually puts it 0.2 to 0.7 eV under the highest, and with nitrogen can put it further. Its conduction edge passes over up to as many empty levels that are spread over fewer than ten atoms.", "run_times": ["r²SCAN and HSE06 on the channel in our DFT code, 2 runs (3 to 12 atoms): 24 to 45 s each on 16 vCPUs (AMD EPYC, Intel Xeon).", "melt, quench and vibrations of the glass with PET-MAD, 6 runs (99 atoms): 1,892 to 1,961 s each on 4 vCPUs (AMD EPYC).", "r²SCAN relaxation of the glass in our DFT code, 6 runs (99 atoms): 139 to 394 s each on 16 vCPUs (AMD EPYC).", "levels of the glass in our DFT code, once with HSE06 and twice with dielectric-dependent PBE0, 6 runs (99 atoms): 186 to 513 s each on 16 vCPUs (AMD EPYC).", "melt and quench of the film with PET-MAD, 16 runs (126 atoms): 1,921 to 4,593 s each on 4 vCPUs (AMD EPYC).", "relaxation of the sheet on the film with PET-MAD and D3, 16 runs (162 atoms): 393 to 769 s each on 4 vCPUs (AMD EPYC, Intel Xeon).", "r²SCAN+rVV10 relaxation of the stack in our DFT code, 15 runs (162 atoms): 89 to 144 s each on 16 vCPUs (AMD EPYC, Intel Xeon).", "r²SCAN+rVV10 relaxation of the stack in our DFT code, with no result as it stopped with an error, 2 runs: 157 to 203 s each on 16 vCPUs (AMD EPYC)."]}